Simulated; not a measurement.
{"formula": "LiB15", "space_group": "Imma", "property": "electric field gradients and quadrupole couplings", "method": {"name": "r²SCAN", "program": "dft", "known_error": "In our tests on 74 crystals, 83 quadrupole couplings of various elements lay typically 10% from the measured ones, and within 25% four times in five, though small ones can be far off."}, "notes": ["The gradients are for atoms at rest. Vzz is the tensor's principal value of largest size. A coupling is the size of eQVzz/h, for the isotope's tabulated quadrupole moment Q (Stone, IAEA, INDC(NDS)-0833, 2021). A site's number counts its element's sites in the structure's order."], "caution": "Some of these results are doubtful; see the notes after them.", "structure": {"cell": {"a": 5.841, "b": 10.181, "c": 8.35}, "sites": [["Li", "4e", 0, 0.25, 0.1773], ["B", "4e", 0, 0.25, 0.7566], ["B", "8h", 0, 0.1033, 0.6519], ["B", "8h", 0, 0.1479, 0.9024], ["B", "8h", 0, 0.1649, 0.4501], ["B", "16j", 0.1598, 0.0473, 0.3334], ["B", "16j", 0.2469, 0.0824, 0.5343]], "relaxed_in": "r²SCAN", "starting_structure": "a guess, made by putting other elements into another crystal's structure, and relaxing or resizing it with learned potentials"}, "values": {"sites": {"Li": {"Vzz_1e21_V_per_m2": 0.09, "asymmetry": 0.25, "isotope": "7Li", "quadrupole_coupling_size_MHz": 0.084, "highest_NQR_line_MHz": 0.042}, "B1": {"Vzz_1e21_V_per_m2": 4.05, "asymmetry": 0.15, "Vzz_axis": "along a", "isotope": "11B", "quadrupole_coupling_size_MHz": 3.98, "highest_NQR_line_MHz": 2.0}, "B2": {"Vzz_1e21_V_per_m2": 0.42, "asymmetry": 0.54, "Vzz_axis": "along c", "isotope": "11B", "quadrupole_coupling_size_MHz": 0.416, "highest_NQR_line_MHz": 0.218}, "B3": {"Vzz_1e21_V_per_m2": 3.62, "asymmetry": 0.41, "Vzz_axis": "at 81° to its shortest bond (to B)", "isotope": "11B", "quadrupole_coupling_size_MHz": 3.55, "highest_NQR_line_MHz": 1.83}, "B4": {"Vzz_1e21_V_per_m2": -1.23, "asymmetry": 0.1, "Vzz_axis": "along b (towards a neighbouring B)", "isotope": "11B", "quadrupole_coupling_size_MHz": 1.21, "highest_NQR_line_MHz": 0.607}, "B5": {"Vzz_1e21_V_per_m2": -1.18, "asymmetry": 0.06, "Vzz_axis": "towards a neighbouring B", "isotope": "11B", "quadrupole_coupling_size_MHz": 1.15, "highest_NQR_line_MHz": 0.577}, "B6": {"Vzz_1e21_V_per_m2": -1.06, "asymmetry": 0.33, "Vzz_axis": "towards a neighbouring B", "isotope": "11B", "quadrupole_coupling_size_MHz": 1.04, "highest_NQR_line_MHz": 0.529}}}, "ground_state": {"method": "r²SCAN", "program": "dft", "energy_above_hull_meV_per_atom": 0, "magnetic_order": "none"}, "notes_on_the_results": {"notes": ["By Löwdin's projections, B1's p orbital along the axis of Vzz holds 0.35 electrons, and the two across it 0.90 each on average; B3's p orbital along the axis of Vzz holds 0.44 electrons, and the two across it 0.92 each on average; B4's p orbital along the axis of Vzz holds 0.93 electrons, and the two across it 0.75 each on average. These counts move charge from anions to cations, so they compare only between sites with like neighbours, and to about 0.03 electron. In our tests such counts followed large changes of a gradient, but not always those of about 10%.", "At Li, a coarser mesh of k-points may change the gradient by up to a quarter, or by 0.04 × 10²¹ V/m² where it is small.", "The remaining notes are on the crystal's structure and ground state.", "The ground state's bands, in r²SCAN, touch or overlap only slightly, and that functional can close a real gap."]}, "run_times": {"this_property": ["r²SCAN single point with electric field gradients, 2 runs (32 atoms): 12 s (500 k-points) and 20 s (240 k-points) on 16 vCPUs (Intel Xeon).", "r²SCAN single point (32 atoms, 360 k-points): 22 s on 16 vCPUs (Intel Xeon).", "Together these used 14 vCPU-minutes."]}}